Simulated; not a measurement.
{"formula": "TlSmMo2O8", "space_group": "Pbcn", "property": "effective masses", "method": {"name": "r²SCAN without spin–orbit coupling or phonons, as the bare bands' conductivity masses, averaged over each edge's carriers at 300 K", "program": "Our DFT code and BoltzTraP2 26.3.1"}, "notes": ["A carrier's mass is the harmonic mean over directions.", "The distance to the next band is the least at one k-point, among the states within 0.1 eV of the edge.", "A density-of-states mass gives the effective density of states at 300 K, and can lie under the conductivity mass where a band isn't parabolic.", "Spin–orbit coupling on its heavy atoms can change the masses markedly.", "Real 4f levels, which are left out, can lie within the gap, and then take the place of a band edge.", "Values are capped at 50 mₑ. A heavier mass is only rough, and the interpolation's noise can make it far too light.", "Coordinates of k are in the reciprocal axes of the conventional cell.", "The remaining notes are on the crystal's structure and ground state.", "Sm is calculated as trivalent, with its 4f electrons held in the core, so their moment and levels are left out. Its PAW file is pslibrary's, regenerated with an added f projector that was set by agreement with VASP.", "Sm's empty 4f level may really lie below the conduction band, and narrow the gap.", "The gap in r²SCAN is usually too narrow, unless a real 4f level lies inside it.", "The ground state's values with spin–orbit coupling are our DFT code's without it, plus the changes that VASP finds in r²SCAN, since our DFT code can't add it with our PAW files that hold 4f electrons in the core."], "caution": "Some of these results are doubtful; see the notes after them.", "values": {"electron_mass_mₑ": 2.2, "electron_masses_by_direction_mₑ": {"along c": 1.9, "along a": 2.0, "along b": 2.7}, "electron_density_of_states_mass_mₑ": 1.9, "effective_density_of_conduction_states_at_300_K_per_cm3": 6.7e+19, "conduction_bottom_at": "Γ", "distance_to_the_next_conduction_band_eV": 0.0, "hole_mass_mₑ": 4.3, "hole_masses_by_direction_mₑ": {"along a": 2.3, "along c": 3.8, "along b": "over 50"}, "hole_density_of_states_mass_mₑ": 7.2, "effective_density_of_valence_states_at_300_K_per_cm3": 4.8e+20, "valence_top_at": "near k = (0.38, 0.08, 0)", "distance_to_the_next_valence_band_eV": 0.0}, "structure": {"cell": {"a": 5.136, "b": 18.808, "c": 8.124}, "sites": [["Tl", "4c", 0, 0.2298, 0.25], ["Sm", "4c", 0, 0.9935, 0.25], ["Mo", "8d", 0.0188, 0.3992, 0.5168], ["O", "8d", 0.1069, 0.3141, 0.9758], ["O", "8d", 0.2231, 0.4013, 0.3424], ["O", "8d", 0.2371, 0.4085, 0.6872], ["O", "8d", 0.2476, 0.4638, 0.0027]], "relaxed_in": "r²SCAN", "starting_structure": "a calculated one from the Materials Project"}, "ground_state": {"method": "r²SCAN", "program": "our DFT code", "energy_above_hull_meV_per_atom": 0, "magnetic_order_without_4f_moments": "none"}, "notes_on_the_results": {"notes": ["Holes, whose edge lies at a point near k = (0.38, 0.08, 0): 2.34 mₑ along a, 3.83 along c and 83 along b, with a harmonic mean of 4.28. Their density-of-states mass, with all bands and valleys, is 7.20 mₑ. At the edge's own wavevector, the next band lies 0.02 eV lower. Among the states within 0.1 eV of the edge, that vertical distance falls to zero."], "on_the_method": {"known_error": "We have no test on bands as narrow as its holes', whose masses depend strongly on the functional, and whose real carriers often hop as small polarons."}}, "run_times": {"this_property": ["Our DFT code, r²SCAN single point with band energies, 6 runs (48 atoms, 12 k-points): from 19 s (bands at 24 k-points) to 2.8 min (bands at 320 k-points) on 16 vCPUs (AMD EPYC), summing to 9.2 min.", "Our DFT code, r²SCAN single point with band energies (48 atoms, 12 k-points, bands at 1 k-point): 25 s on 4 vCPUs (AMD EPYC).", "BoltzTraP2, band interpolation and Boltzmann transport (48 atoms, 19 bands, 416 irreducible k-points): 16 s on 4 vCPUs (AMD EPYC).", "Together these used 2.5 vCPU-hours."]}}